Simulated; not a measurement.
{"formula": "Sc4Ru3Au", "space_group": "P4/mmm", "property": "Mössbauer parameters", "of": {"nucleus": "197Au"}, "method": {"name": "r²SCAN", "program": "dft", "known_error": "Those of linear gold(I) were 11 to 38% too small, and those of square-planar gold(III) up to 1.9 mm/s off, most of all where the measured one is near zero."}, "notes": ["Spin–orbit coupling is left out, which can move the gradients at and beside Au. In our tests it moved some heavy elements' by next to nothing, and Bi's in Bi₂Se₃ by over half.", "The line was fitted to shifts from −1.47 to +2.45 mm/s, so one outside that range may be further off."], "structure": {"cell": {"a": 4.557, "c": 6.512}, "sites": [["Sc", "4i", 0, 0.5, 0.2387], ["Ru", "1a", 0, 0, 0], ["Ru", "1b", 0, 0, 0.5], ["Ru", "1c", 0.5, 0.5, 0], ["Au", "1d", 0.5, 0.5, 0.5]], "relaxed_in": "r²SCAN", "starting_structure": "a calculated one from the Alexandria database"}, "values": {"sites": {"Au": {"isomer_shift_mm_per_s": null, "quadrupole_splitting_mm_per_s": 0.56, "Vzz_1e21_V_per_m2": 5.33, "asymmetry": 0, "Vzz_axis": "along c"}}}, "ground_state": {"method": "r²SCAN", "program": "dft", "energy_above_hull_meV_per_atom": 14, "magnetic_order": "none"}, "notes_on_the_results": {"notes": ["The parameters are for atoms at rest. Velocities are for the γ ray of 77.3 keV. The splitting has the sign of eQVzz, for the ground level's tabulated quadrupole moment Q of +547 mb (Stone, IAEA, INDC(NDS)-0833, 2021).", "At Au the isomer shift comes out as +5.38 mm/s.", "By Löwdin's projections in the DFT code, Au's d orbitals hold 9.55 electrons, and dxy + dx²−y² − (dxz + dyz)/2 − dz² is 0.00, with z along the axis of Vzz. These counts move charge from anions to cations, so they compare only between sites with like neighbours, and to about 0.03 electron. A positive imbalance makes Vzz more positive, but uneven p orbitals, which aren't counted, often outweigh it.", "The isomer shift is against a source in Pt, from the density at the nucleus by a straight line that is fitted to the measured shifts of 12 sites. It misses those by nearly a fifth of their range, so the shift isn't given as a value."]}, "run_times": {"this_property": ["r²SCAN single point with electric field gradients (8 atoms, 2,916 k-points): 2.4 min on 4 vCPUs (Intel Xeon).", "r²SCAN single point with electric field gradients on a coarser k-mesh as a check (8 atoms, 1,372 k-points): 64 s on 4 vCPUs (Intel Xeon).", "r²SCAN single point (8 atoms, 640 k-points): 20 s on 4 vCPUs (AMD EPYC).", "Together these used 15 vCPU-minutes."]}}